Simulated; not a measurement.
{"conductor": "Rh (fcc)", "space_group": "Fm-3m (225)", "shape": "a free-standing (100) film", "atoms_in_the_bare_cut's_repeat": "Rh2", "nominal_thickness_nm_at_r²SCAN's_lattice": 0.38, "series": ["The (100) films of Rh (fcc)"], "about": "The ballistic conductance counts the channels that are open along the current, with the atoms at rest. It's the most that this perfect periodic structure could pass, with ideal contacts, and isn't a resistivity: a real line conducts far less once it's longer than a mean free path, and roughness can scatter its surface's states most.", "method": "Plane-wave PAW DFT in VASP, in r²SCAN, PBEsol and RPBE, at 450 eV, with the datasets Rh_pv, about 15 Å of vacuum and no dipole correction. The structure is r²SCAN's, and in PBEsol and RPBE it's scaled evenly to that method's own bulk volume, without being relaxed again. The self-consistent run, which gives the work function, has a Gaussian smearing of 0.06 eV, and k-points that span 60 Å or more. In its fixed potential we took the bands and their slopes at 1225 k-points in r²SCAN, on a mesh that is 3 times as fine near the Fermi level. Our own script then continued each level linearly across its cell of that mesh, found the chemical potential at 300 K, and averaged the number of open channels over the electrons' energies. The bulk's values are calculated likewise, along the same direction. The nominal thickness is that of a layer that holds the conductor's atoms at the bulk's mean volume for an atom. The excess energy is at 0 K, over as much of the bulk crystal as its atoms make. 1 fΩ m² is 10⁻¹⁵ Ω m², and one quantum is 77.5 µS.", "structure_found_by": "It's a flat cut through the crystal. It keeps r²SCAN's bulk lattice along its plane, in the shortest repeat. PBEsol relaxed all its atoms, both as cut and from a shaken start with no symmetry. The shaken one ended no lower, to within 3 meV, so r²SCAN then relaxed the other. Longer repeats and other packings weren't searched, so it needn't be the lowest form, and a real film might reconstruct or break up. r²SCAN's relaxation has 0.1 eV of smearing, and k-points that span 40 Å or more. With those it also tried a start with parallel moments and one with mixed signs. The cell is 0.056 eV lower with moments, so it was relaxed again with them, and the other methods start from those. Each method's final run also started from larger moments, whose state is taken, with no further relaxation, if it's over 3 meV lower. Another magnetic order may be lower still.", "tests": "Our sums gave free electrons' exact conductance within 1% in one, two and three dimensions, but they can miscount at a node or a small gap, usually upwards, unless the mesh there is very fine. Several metals' bulk conductances are within about 1% of those that a second code, our DFT code, gave by another method, and CoSi's and CuAl2's within 3%. A finer mesh moved most tested bulks' by at most about 1%. In seven films, of Cu, Ru, Mo, NiAl, MoP, CoSi and NbAs, a cutoff of 600 eV, 5 Å more vacuum, denser k-points or a finer mesh for the bands moved r²SCAN's conductance by at most 1.1%, its excess energy by 0.4% and its work function by 0.03 eV (0.7%). ", "lab_check": "The conductance hasn't been checked against measurements. The work functions missed our check, on 24 clean faces of ten elements, in films of 1.5 nm or more, against Derry, Kern and Worth's recommended values (as arXiv:1902.07811 quotes them). On average r²SCAN's were 0.28 eV (5.9%) off, PBEsol's 0.20 eV (4.2%) and RPBE's 0.41 eV (8.7%), mostly too low, where our mark was 5%. Their changes between faces were 38 to 43% off, against a mark of 35%, though about 89% had the right sign.", "doubts": ["Some of these results are doubtful; see the notes after them."], "results": {"r²SCAN": {"ballistic_conductance_along": {"[011]": {"in_quanta_of_2e2_over_h_per_nm_of_width": 9.44, "per_area_of_the_cross_section_per_fOhm_m2": 1.92, "the_bulk's_per_fOhm_m2": 2.31, "over_the_bulk's": 0.831, "quanta_with_the_chemical_potential_shifted_by_eV": {"-0.2": 9.14, "-0.1": 9.06, "+0.1": 10.3, "+0.2": 10.5}, "percent_in_the_up_spin": 37, "conductivity_over_the_bulk's_if_all_states_had_one_lifetime": 0.569}, "[001]": {"in_quanta_of_2e2_over_h_per_nm_of_width": 9.49, "per_area_of_the_cross_section_per_fOhm_m2": 1.93, "the_bulk's_per_fOhm_m2": 2.38, "over_the_bulk's": 0.813, "quanta_with_the_chemical_potential_shifted_by_eV": {"-0.2": 8.8, "-0.1": 8.93, "+0.1": 10.4, "+0.2": 10.8}, "percent_in_the_up_spin": 36, "conductivity_over_the_bulk's_if_all_states_had_one_lifetime": 0.569}}, "density_of_states_at_the_chemical_potential_per_eV_and_atom_of_the_conductor": 1.62, "the_bulk's_density_of_states": 1.23, "work_function_eV": 4.93, "excess_energy_eV_per_atom": 1.166, "excess_energy_per_nominal_surface_J_m2": 2.58, "moments_in_the_atoms'_spheres_muB": {"least": 0.72, "most": 0.72, "sum": 1.44}}, "PBEsol": {"lengths_scaled_by": 0.9935, "ballistic_conductance_along": {"[011]": {"in_quanta_of_2e2_over_h_per_nm_of_width": 12.2, "per_area_of_the_cross_section_per_fOhm_m2": 2.5, "the_bulk's_per_fOhm_m2": 2.33, "over_the_bulk's": 1.08, "quanta_with_the_chemical_potential_shifted_by_eV": {"-0.2": 12.7, "-0.1": 12.9, "+0.1": 11.6, "+0.2": 9.64}, "percent_in_the_up_spin": 46, "conductivity_over_the_bulk's_if_all_states_had_one_lifetime": 0.709}, "[001]": {"in_quanta_of_2e2_over_h_per_nm_of_width": 12.9, "per_area_of_the_cross_section_per_fOhm_m2": 2.64, "the_bulk's_per_fOhm_m2": 2.39, "over_the_bulk's": 1.1, "quanta_with_the_chemical_potential_shifted_by_eV": {"-0.2": 13.2, "-0.1": 13.7, "+0.1": 11.9, "+0.2": 9.91}, "percent_in_the_up_spin": 46, "conductivity_over_the_bulk's_if_all_states_had_one_lifetime": 0.709}}, "density_of_states_at_the_chemical_potential_per_eV_and_atom_of_the_conductor": 2.12, "the_bulk's_density_of_states": 1.24, "work_function_eV": 5.3, "excess_energy_eV_per_atom": 1.262, "excess_energy_per_nominal_surface_J_m2": 2.83, "moments_in_the_atoms'_spheres_muB": {"least": 0.22, "most": 0.22, "sum": 0.44}}, "RPBE": {"lengths_scaled_by": 1.0128, "ballistic_conductance_along": {"[011]": {"in_quanta_of_2e2_over_h_per_nm_of_width": 10.8, "per_area_of_the_cross_section_per_fOhm_m2": 2.17, "the_bulk's_per_fOhm_m2": 2.26, "over_the_bulk's": 0.96, "quanta_with_the_chemical_potential_shifted_by_eV": {"-0.2": 12.0, "-0.1": 11.5, "+0.1": 10.1, "+0.2": 9.62}, "percent_in_the_up_spin": 42, "conductivity_over_the_bulk's_if_all_states_had_one_lifetime": 0.654}, "[001]": {"in_quanta_of_2e2_over_h_per_nm_of_width": 11.2, "per_area_of_the_cross_section_per_fOhm_m2": 2.26, "the_bulk's_per_fOhm_m2": 2.33, "over_the_bulk's": 0.97, "quanta_with_the_chemical_potential_shifted_by_eV": {"-0.2": 12.3, "-0.1": 12.0, "+0.1": 10.4, "+0.2": 9.84}, "percent_in_the_up_spin": 41, "conductivity_over_the_bulk's_if_all_states_had_one_lifetime": 0.654}}, "density_of_states_at_the_chemical_potential_per_eV_and_atom_of_the_conductor": 2.02, "the_bulk's_density_of_states": 1.38, "work_function_eV": 4.9, "excess_energy_eV_per_atom": 0.988, "excess_energy_per_nominal_surface_J_m2": 2.13, "moments_in_the_atoms'_spheres_muB": {"least": 0.41, "most": 0.41, "sum": 0.82}}, "PBEsol+SOC": {"no_result": "It's magnetic in PBEsol, and we added spin–orbit coupling only where there are no moments."}}, "agreement_on_the_conductance_per_area": {"[011]": {"range_across_methods_as_percent_of_their_mean": 26, "it_is": "above the bulk's in some methods, and below it in others"}, "[001]": {"range_across_methods_as_percent_of_their_mean": 31, "it_is": "above the bulk's in some methods, and below it in others"}}, "inside_the_film": {"about": "In r²SCAN. The shares of the conductance along [011] weigh each state by its projections on the atoms' spheres, which favour d orbitals.", "layers": 2, "spacings_of_the_top_layers_in_the_bulk_and_here_A": [[1.902, 1.758]], "percent_of_the_conductance_by_layer_from_the_top": [["Rh", 50.0], ["Rh", 50.0]]}, "structure_in_r²SCAN": {"repeat_A": [[2.6902, 0.0, 0.0], [0.0, 2.6902, 0.0]], "currents'_directions": {"[011]": [1.0, 0.0, 0.0], "[001]": [0.707, 0.707, 0.0]}, "atoms_A": [["Rh", 1.345, 1.345, 7.571], ["Rh", 0.0, 0.0, 9.329]], "their_moments_muB": [0.67, 0.67]}, "notes_on_the_results": {"doubts": ["It has moments in r²SCAN, unlike the bulk in these runs. r²SCAN tends to overestimate a metal's moments, so they may be too large or spurious.", "The methods differ by over half on the largest moment, which is part of their spread."]}, "run_times": ["r²SCAN relaxation of a bulk crystal, in VASP, 2 runs (1 atoms): 15 to 30 s each on 16 vCPUs (AMD EPYC).", "r²SCAN bands of a bulk crystal, in VASP (1 atoms): 231 s on 16 vCPUs (Intel Xeon).", "PBEsol relaxation of a bulk crystal, in VASP, 2 runs (1 atoms): 5 to 12 s each on 16 vCPUs (AMD EPYC).", "PBEsol bands of a bulk crystal, in VASP (1 atoms): 99 s on 16 vCPUs (AMD EPYC).", "RPBE relaxation of a bulk crystal, in VASP, 2 runs (1 atoms): 14 to 16 s each on 16 vCPUs (AMD EPYC).", "RPBE bands of a bulk crystal, in VASP (1 atoms): 103 s on 16 vCPUs (AMD EPYC).", "PBEsol bands with spin–orbit coupling of a bulk crystal, in VASP (1 atoms): 323 s on 16 vCPUs (AMD EPYC).", "PBEsol relaxation of a film, in VASP, 2 runs (2 atoms): 16 to 30 s each on 16 vCPUs (AMD EPYC).", "r²SCAN relaxation of a film, in VASP, 2 runs (2 atoms): 52 to 119 s each on 16 vCPUs (AMD EPYC).", "r²SCAN single point of a film, in VASP, 3 runs (2 atoms): 82 to 583 s each on 16 vCPUs (AMD EPYC).", "r²SCAN bands of a film, in VASP (2 atoms): 1,190 s on 16 vCPUs (AMD EPYC).", "r²SCAN single point of a bulk crystal, in VASP (1 atoms): 55 s on 16 vCPUs (AMD EPYC).", "PBEsol bands of a film, in VASP (2 atoms): 352 s on 16 vCPUs (AMD EPYC).", "PBEsol single point of a film, in VASP (2 atoms): 51 s on 16 vCPUs (AMD EPYC).", "PBEsol single point of a bulk crystal, in VASP (1 atoms): 31 s on 16 vCPUs (AMD EPYC).", "RPBE bands of a film, in VASP (2 atoms): 335 s on 16 vCPUs (AMD EPYC).", "RPBE single point of a film, in VASP (2 atoms): 57 s on 16 vCPUs (AMD EPYC).", "RPBE single point of a bulk crystal, in VASP (1 atoms): 21 s on 16 vCPUs (AMD EPYC)."]}